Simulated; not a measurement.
{"formula": "TlCeIn2Cl6", "space_group": "R3", "property": "orbital make-up of the electronic states", "method": {"name": "r²SCAN+U (U = 1 eV on Ce), with Löwdin's projections of the states", "program": "dft", "known_error": "We haven't tested it with a U on an f shell, and without a U another choice of orbitals often changes a share by 10 to 60% of itself, and typically moves a centre by 0.1 eV, or by 0.3 for an early metal's d and 0.7 for a metal's p."}, "notes": ["The DFT code projects the states on free atoms' orbitals, made orthogonal by Löwdin's method, and our own script averages over energy, so counts and shares are approximate.", "A shell's centre is the mean energy of the middle 80% of its filled states, over all its element's atoms, and its marks are the means around their 10% and 90% points. Its count includes its share of the bonds, so a formally empty shell has one too.", "Energies are from the valence-band top, and states are counted down to −12 eV, or −17 for Tl 6s, Tl 6p, Ce 5d, In 5s, In 5p and Cl 3p. A shell may have gaps between its marks, so its centre is a mean and needn't be a level. Weight in a distant band can pull a mark far out, and the centre too.", "The U lowers the filled states of the shell that it acts on and raises the empty ones, so these figures depend on its size.", "The shares of the highest filled and the lowest empty state are means over any states that are degenerate with them. Those within 0.3 eV can differ, since a flatter band nearby can outweigh that state.", "The rest of the states lies in shells that aren't named, such as most elements' outer s, or in no orbital, as between the atoms. Most metals' empty p shells aren't projected on, so their neighbours' counts and shares take in part of that weight.", "The d shell of Ce is wide enough to take in part of the neighbours' states, so its weight in the filled states can be too high.", "These states are calculated without spin–orbit coupling, which would split Ce 4f, In 5p and Tl 6p.", "The remaining notes are on the crystal's structure and ground state.", "In our tests on UO₂, CeO₂ and CeF₃, the gap in r²SCAN+U was about 1 to 3 eV too narrow (against the measured gaps in Chen and Kaltsoyannis, J. Phys. Chem. C 126, 11426, 2022; Lukens et al., Chemical Science, 2023; and Itoh et al., Journal of Luminescence, 2009).", "r²SCAN+U can choose the wrong magnetic order, or give one to a crystal that really has none."], "caution": "The crystal's structure or ground state is in some doubt; see the notes after the results.", "structure": {"cell": {"a": 8.046, "c": 18.245}, "sites": [["Tl", "3a", 0, 0, 0], ["Ce", "3a", 0, 0, 0.4806], ["In", "3a", 0, 0, 0.2572], ["In", "3a", 0, 0, 0.771], ["Cl", "9b", 0, 0.4073, 0.218], ["Cl", "9b", 0.0754, 0.6663, 0.0447]], "relaxed_in": "r²SCAN+U (U = 1 eV on Ce)", "starting_structure": "a calculated one from the Alexandria database"}, "values": {"filled_shells": {"Tl 6s": {"electrons_per_atom": 1.9, "centre_eV": -4.14, "lower_mark_eV": -5.4, "upper_mark_eV": -1.7}, "Tl 6p": {"electrons_per_atom": 0.7, "centre_eV": null, "lower_mark_eV": null, "upper_mark_eV": -2.6}, "Ce 5d": {"electrons_per_atom": 1.5, "centre_eV": null, "lower_mark_eV": null, "upper_mark_eV": -2.4}, "Ce 4f": {"electrons_per_atom": 1.2, "centre_eV": -0.19, "lower_mark_eV": -2.3, "upper_mark_eV": 0.0}, "In 5s": {"electrons_per_atom": 1.9, "centre_eV": -2.43, "lower_mark_eV": -4.8, "upper_mark_eV": -0.8}, "In 5p": {"electrons_per_atom": 0.7, "centre_eV": null, "lower_mark_eV": null, "upper_mark_eV": -1.8}, "Cl 3p": {"electrons_per_atom": 5.4, "centre_eV": -3.0, "lower_mark_eV": -4.2, "upper_mark_eV": -2.0}}, "shares_within_0.3_eV_of_the_valence_band_top_percent": {"Ce 4f": 99}, "shares_within_0.3_eV_of_the_conduction_band_bottom_percent": {"Ce 4f": 96, "Cl 3p": 3, "the rest": 1}, "shares_of_the_highest_filled_state_percent": {"Ce 4f": 99, "Cl 3p": 1}, "shares_of_the_lowest_empty_state_percent": {"Ce 4f": 95, "Cl 3p": 2, "Tl 6p": 1, "the rest": 1}, "other_spins_edge_below_the_valence_band_top_eV": 0.72, "other_spins_edge_above_the_conduction_band_bottom_eV": 0.78, "top_and_bottom_have_opposite_spins": false}, "ground_state": {"method": "r²SCAN+U", "program": "dft", "energy_above_hull_meV_per_atom": 54, "magnetic_order": "ferromagnetic", "kind_of_order_is_decided_in_this_method": false}, "notes_on_the_results": {"notes": ["Part of Tl 6p lies far down, among the s bands, which pull its lower mark down to −15.1 eV, and can pull its centre too, which comes out at −5.32 eV, so neither is given as a value.", "Part of Ce 5d lies far down, among the s bands, which pull its lower mark down to −15.2 eV, and can pull its centre too, which comes out at −4.98 eV, so neither is given as a value.", "Part of In 5p lies far down, among the s bands, which pull its lower mark down to −15.0 eV, and can pull its centre too, which comes out at −4.74 eV, so neither is given as a value.", "The remaining notes are on the crystal's structure and ground state.", "The crystal's relaxation moved far from the starting structure.", "The magnetic order is undecided, since the lowest states are too close to rank with confidence. The spins lie 7.7 Å or more apart and hardly couple, so they would be paramagnetic at all but the lowest temperatures.", "The electrons with a U may settle in several states, and this is the lowest that a search found in this cell."]}, "run_times": {"this_property": ["r²SCAN+U single point with density of states (10 atoms, 4×4×4 k-mesh, 9×9×9 k-mesh for the density of states, spin-polarised): 92 s on 16 vCPUs (Intel Xeon)."]}}